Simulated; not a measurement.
{"formula": "La4RhZn", "space_group": "F-43m", "property": "relaxed structure and formation energy", "method": {"name": "r²SCAN", "program": "dft", "known_error": "On alloys and other crystals with few anions or none in our tests, it missed measured formation enthalpies by 0.05 eV per atom and volumes by 1.5% on average. Its competing phases and elements may have used any of our builds. Put on one zero, their energies agreed within 0.13 meV per atom in nine of ten, but about one magnetic run in fifty ended in another state."}, "notes": ["The hull is built from a list of measured and predicted phases of these elements, in the same method. Most of those were relaxed by a learned potential and then loosely by DFT, which in a few left the potential's cell as it was.", "In our tests the cohesive energies of 22 transition metals missed by 0.4 eV per atom on average, and a compound carries its elements' errors in proportion.", "The states at the Fermi level are averaged over about 0.1 eV.", "A label such as La1 counts that element's sites, in the structure's order.", "The formation energy is relative to double hcp La, fcc Rh and hcp Zn.", "Our list of phases has no other structure of this formula, so none was compared."], "structure": {"cell": {"a": 14.08}, "sites": [["La", "16e", 0.1003, 0.1003, 0.1003], ["La", "24f", 0.3116, 0, 0], ["La", "24g", 0.5563, 0.25, 0.25], ["Rh", "16e", 0.8911, 0.8911, 0.8911], ["Zn", "16e", 0.3252, 0.3252, 0.3252]], "relaxed_in": "r²SCAN", "before_relaxation": {"source": "a calculated one from the Alexandria database", "space_group": "F-43m", "cell": {"a": 14.111}, "sites": [["La", "16e", 0.1009, 0.1009, 0.1009], ["La", "24f", 0.3116, 0, 0], ["La", "24g", 0.5562, 0.25, 0.25], ["Rh", "16e", 0.8914, 0.8914, 0.8914], ["Zn", "16e", 0.3286, 0.3286, 0.3286]]}}, "values": {"formation_energy_eV_per_atom": -0.416, "energy_above_hull_meV_per_atom": 19, "cohesive_energy_eV_per_atom": 4.19, "band_gap_eV": 0.0, "states_at_fermi_level_per_eV_per_atom": 0.76, "unenhanced_sommerfeld_coefficient_mJ_per_K2_per_mol_of_atoms": 1.79, "density_g_per_cm3": 6.89, "volume_Å3_per_atom": 29.08, "magnetic_order": "none", "dimensions_of_bonding": 3, "is_polar": false, "nearest_neighbours_Å": {"La–Rh": 2.91, "Zn–Zn": 2.99, "La–Zn": 3.49}, "neighbours": {"La1": "3 Rh at 2.95 Å, 3 Zn at 3.50 Å and 6 La (3 at 3.58 and 3 at 3.71 Å)", "La2": "2 Zn at 3.49 Å, 10 La (2 at 3.58, 4 at 3.71 and 4 at 3.75 Å) and 2 Rh at 3.58 Å", "La3": "2 Rh at 2.91 Å (150° apart), 2 Zn at 3.58 Å and 10 La (6 at 3.71 and 4 at 3.86 Å)", "Rh": "9 La (3 at 2.91, 3 at 2.95 and 3 at 3.58 Å)", "Zn": "3 Zn at 2.99 Å and 9 La (3 at 3.49, 3 at 3.50 and 3 at 3.58 Å) [icosahedron]"}, "lowest_mixture_of_other_formulas": [{"formula": "La7Rh3", "space_group": "P6_3mc", "share_of_atoms": 0.556, "formation_energy_eV_per_atom": -0.572, "structure_is_from": "the Materials Project"}, {"formula": "La2Zn", "space_group": "I4/mmm", "share_of_atoms": 0.333, "formation_energy_eV_per_atom": -0.242, "structure_is_by_analogy": true}, {"formula": "LaZn", "space_group": "Pm-3m", "share_of_atoms": 0.111, "formation_energy_eV_per_atom": -0.329, "structure_is_from": "the Materials Project"}], "energy_above_that_mixture_meV_per_atom": 19}, "notes_on_the_results": {"notes": ["DFT reaches this structure both by itself and after a learned potential has taken the relaxation's first steps. No distortion of lower symmetry was looked for, except any that an order of spins or orbitals brings, so the crystal may be unstable against one.", "The relaxed crystal is itself among the listed phases, one from Alexandria.", "No lower state came from starting with parallel or opposed spins."]}, "run_times": {"relaxation_and_ground_state": ["The learned potential PET-MAD, first guess at the structure, which DFT may not use (24 atoms): 14 s on 4 vCPUs (AMD EPYC).", "r²SCAN single point, 4 runs (24 atoms): from 23 s (4×4×4 k-mesh, light settings) to 69 s (16 k-points, spin-polarised) on 4 vCPUs, summing to 3.4 min.", "r²SCAN single point, 16 runs (spin-polarised, light settings): from 17 s (24 atoms, 4×4×4 k-mesh) to 2.5 min (48 atoms, 32 k-points) on 16 vCPUs (AMD EPYC), summing to 13 min.", "r²SCAN relaxation, 2 runs (24 atoms): 14 s (3×3×3 k-mesh, 4 steps) and 30 s (4×4×4 k-mesh, 6 steps) on 16 vCPUs (AMD EPYC).", "r²SCAN single point with band energies (24 atoms, 4×4×4 k-mesh, bands at 32 k-points): 45 s on 16 vCPUs (AMD EPYC).", "Together these used 4.1 vCPU-hours."]}}